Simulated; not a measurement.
{"material": "amorphous SiO₂/largely crystalline HfO₂ with an oxide layer of 50% Mg and 50% V, at 3.6×10¹⁴ cations/cm²", "family": "thinner and thicker dipole layers between amorphous silica and largely crystalline hafnia", "design": {"dopant": "V", "codopant": "Mg", "share": 50, "cations": 4}, "added_cations_1e14_per_cm2": {"Mg": 1.81, "V": 1.81}, "method": "Learned potentials made this structure. NEP89 quenched the two films, and PET-MAD relaxed them, and then, with every mass set to 25 u, melted the middle of the stack at 5000 K, held it at 3200 K for 4.5 ps, cooled it to 1400 K in 9 ps and then to 100 K, and relaxed it. r²SCAN at 500 eV (PAW, Γ point, dipole correction) then relaxed it for up to 12 steps, towards 0.12 eV/Å. Atoms tagged 0 stayed where the potentials put them, and those tagged 2 moved as one body. The undoped stacks' and crystalline oxides' values were calculated beforehand in the DFT code, with the same PAW files. A threshold shift is the vacuum step of a blank, which is the same stack with a layer of HfO₂, less this stack's. The blank's layer has as many cations as this one. What HSE06 adds to the blank is taken from a blank with eight. No cell was tested for whether bonds still join the silica to the hafnia.", "check_against_measurements": "At this dose the method failed its check. With La, Al and Y, mean shifts from the blank were 0.165 V off, where predicting no shift gives 0.166, though the three came out in the measured order. From the stack with no layer, which wasn't the check's zero, they were 0.05 V off. The measured values were interpolated or scaled from other doses, and the other elements and quantities are unchecked at this one. Measured with Mg alone, in other stacks: −0.2 V (Ritzenthaler et al., ICICDT 2015) and −0.5 V (Sato et al., VLSI Symposium 2008), both at unknown doses. No measured shift was compared for V.", "limits": "There is no silicon channel, gate metal or fixed charge, and the layer was put at the interface by hand. The potentials have no explicit long-range electrostatics. PET-MAD's energies favour large dipoles more than r²SCAN's do, so it probably exaggerates differences between layers. The slab's free faces can set its gap. The melt's height is fixed by an assumed volume for each oxide, which the added thickness mostly repeats.", "note": "This is one small glass. Its step scatters from glass to glass by 0.6 to 1.2 V, depending on the layer, so only the mean of many is a prediction. A state's shares are as the DFT code divides it among the atoms, and another division would give other shares.", "zero_of_the_shifts": "The blank only adds HfO₂ to HfO₂, which should shift nothing, yet its vacuum step lies 0.21 ± 0.05 V from that of the stack with no layer, for an unknown cause. So the zero of these shifts is unsure by about that much, and those from the blank were mostly more negative than the measured ones. This layer's mean shift is negative from the blank and positive from the stack with no layer, so the calculation doesn't show which way it moves a threshold.", "threshold_shift_of_all_cells_V": {"mean": -0.188, "standard_error": 0.069, "cells": 125, "mean_from_the_stack_with_no_layer": 0.022}, "r2SCAN": {"vacuum_step_hafnia_less_silica_eV": -0.676, "slab_gap_eV": 2.64, "highest_filled_state_shares": {"O": 0.96, "Si": 0.0, "Hf": 0.04, "Mg": 0.0, "V": 0.0}, "lowest_empty_state_shares": {"O": 0.28, "Si": 0.0, "Hf": 0.05, "Mg": 0.01, "V": 0.67}, "threshold_shift_V": -0.666, "largest_force_left_eV_per_angstrom": 0.114, "dopants": {"Mg": {"effective_coordination_number": 4.54, "oxygen_bond_angstrom": 2.049, "share_of_its_oxygens_on_Si": 0.38, "share_of_its_oxygens_on_Hf": 0.5}, "V": {"effective_coordination_number": 3.97, "oxygen_bond_angstrom": 1.714, "share_of_its_oxygens_on_Si": 0.0, "share_of_its_oxygens_on_Hf": 0.88}}, "Si_O_Si_bridges": 43, "oxygens_on_one_Si": 9, "O_O_bonds": 0}, "structure_from_the_learned_potentials": {"cell_angstrom": [10.5, 10.5, 28.0], "elements": "O O O O O Si Si O Si Si Si O Si Si O O O Si O Si Si O O Si Si Si O O O O O Si O O O O O O O O Si O O O Si O O O O O O O O Si O O O Si Si O Si Si Si O Si O Si O O O O O Hf O O O Hf O Hf O O O O O O O Hf O O O Hf Hf O O O O Hf O O O O O O Hf Hf O Hf O Hf O O Hf O O Hf Hf O O Hf O Hf O Hf O Hf O Hf O O Hf O Hf O O Hf O O O O O O O Hf Hf Mg O V O O V Mg O O O O", "tags": "10101100000011110010110100110001001100111010000101011100101101001011011021122222121211221221222121211111111222211122211221121112221212122121121111111111111", "positions_angstrom": [[10.003, 7.625, 10.9], [6.463, 9.793, 5.377], [8.444, 6.001, 12.313], [7.145, 3.904, 5.758], [6.006, 4.941, 12.628], [9.342, 0.846, 9.15], [5.062, 9.721, 6.215], [4.737, 3.018, 6.301], [2.286, 0.317, 6.294], [1.471, 7.931, 7.564], [6.609, 5.971, 8.65], [3.157, 4.156, 8.031], [2.135, 5.994, 11.615], [9.735, 6.085, 11.357], [1.271, 8.17, 9.14], [3.899, 3.993, 13.618], [5.326, 6.929, 8.276], [5.747, 4.28, 6.492], [3.26, 6.624, 12.404], [3.699, 2.698, 7.491], [0.462, 8.847, 10.356], [4.898, 2.892, 11.281], [3.79, 0.089, 5.658], [5.18, 3.476, 12.8], [8.681, 3.822, 6.326], [6.807, 9.943, 8.644], [10.026, 10.108, 9.963], [4.315, 9.008, 11.43], [4.597, 8.189, 6.105], [6.177, 4.528, 8.043], [0.676, 4.201, 8.67], [3.893, 2.148, 10.256], [8.748, 3.639, 7.946], [8.982, 10.395, 5.438], [0.651, 5.675, 12.113], [6.795, 5.813, 10.226], [1.889, 9.407, 7.006], [8.011, 6.479, 7.929], [9.717, 2.264, 9.879], [7.712, 0.734, 9.11], [2.149, 4.268, 9.257], [4.516, 2.015, 8.71], [6.049, 2.352, 13.561], [9.978, 0.842, 7.654], [9.97, 1.032, 6.038], [5.452, 10.163, 7.754], [8.366, 7.775, 5.615], [2.514, 3.055, 10.247], [2.732, 6.909, 7.311], [1.618, 9.278, 11.412], [0.962, 0.732, 5.43], [1.806, 8.356, 14.998], [3.343, 0.731, 10.754], [1.57, 6.856, 15.564], [9.45, 2.54, 5.679], [2.49, 1.681, 7.168], [6.338, 7.52, 12.11], [7.912, 9.303, 5.956], [5.925, 8.975, 11.53], [6.505, 9.121, 10.001], [9.066, 6.73, 6.67], [6.881, 6.043, 11.824], [4.341, 6.862, 6.966], [4.889, 5.607, 6.061], [3.068, 9.987, 11.755], [9.337, 5.275, 5.988], [9.727, 3.746, 9.214], [6.552, 10.104, 12.517], [0.046, 7.358, 7.0], [2.355, 5.654, 10.083], [9.418, 4.95, 10.246], [7.828, 9.237, 7.59], [9.539, 9.344, 21.083], [4.228, 8.419, 16.765], [4.142, 9.58, 18.995], [0.151, 0.594, 20.804], [6.87, 7.594, 22.174], [5.719, 2.344, 22.613], [4.279, 2.342, 21.094], [2.911, 9.336, 22.556], [9.464, 9.404, 18.96], [0.466, 5.845, 22.619], [9.322, 2.522, 18.959], [5.719, 5.848, 22.613], [9.588, 3.108, 16.513], [6.547, 9.12, 17.599], [6.871, 4.095, 22.179], [2.909, 5.839, 22.567], [1.563, 2.463, 18.756], [0.152, 4.093, 20.807], [9.536, 2.345, 21.086], [2.318, 0.6, 18.631], [2.874, 0.593, 20.608], [5.399, 4.092, 20.798], [2.91, 2.335, 22.572], [4.711, 8.19, 14.303], [9.537, 5.845, 21.082], [3.156, 0.357, 16.81], [0.467, 2.342, 22.623], [7.729, 9.623, 15.352], [4.078, 3.544, 16.45], [2.657, 5.81, 15.079], [9.219, 7.839, 17.027], [0.091, 3.992, 18.299], [7.751, 3.132, 17.854], [1.642, 9.131, 18.702], [6.13, 8.211, 15.692], [5.4, 7.591, 20.788], [4.282, 5.84, 21.093], [2.876, 7.58, 20.608], [8.158, 2.348, 22.551], [3.273, 7.742, 18.357], [5.358, 0.029, 15.472], [3.797, 5.813, 18.841], [1.619, 7.59, 22.193], [1.617, 4.089, 22.199], [8.127, 4.094, 20.594], [1.639, 7.111, 17.228], [0.102, 7.796, 18.515], [8.126, 0.598, 20.594], [6.868, 0.595, 22.177], [1.712, 4.349, 17.197], [5.193, 0.177, 17.552], [8.158, 9.345, 22.544], [8.866, 6.142, 16.05], [8.674, 4.967, 17.678], [8.412, 9.94, 17.286], [2.874, 4.082, 20.615], [0.468, 9.342, 22.62], [4.284, 9.341, 21.085], [0.02, 5.87, 19.076], [1.619, 0.59, 22.195], [5.954, 4.148, 18.168], [0.155, 7.595, 20.799], [3.232, 3.826, 18.368], [5.719, 9.344, 22.607], [8.159, 5.848, 22.546], [8.787, 1.509, 14.342], [8.129, 7.592, 20.592], [7.097, 1.176, 17.508], [5.342, 6.056, 16.033], [5.397, 0.594, 20.792], [3.375, 9.561, 15.042], [6.908, 0.651, 14.136], [2.532, 3.826, 15.127], [6.994, 3.775, 15.902], [5.572, 4.456, 16.519], [10.09, 0.455, 16.537], [3.077, 10.441, 13.297], [10.084, 1.813, 15.458], [4.244, 6.164, 13.996], [0.118, 6.206, 15.225], [7.464, 6.901, 15.018], [4.135, 1.935, 18.775], [1.081, 2.331, 14.913]]}, "structure_after_r2SCAN": {"cell_angstrom": [10.5, 10.5, 28.0], "elements": "O O O O O Si Si O Si Si Si O Si Si O O O Si O Si Si O O Si Si Si O O O O O Si O O O O O O O O Si O O O Si O O O O O O O O Si O O O Si Si O Si Si Si O Si O Si O O O O O Hf O O O Hf O Hf O O O O O O O Hf O O O Hf Hf O O O O Hf O O O O O O Hf Hf O Hf O Hf O O Hf O O Hf Hf O O Hf O Hf O Hf O Hf O Hf O O Hf O Hf O O Hf O O O O O O O Hf Hf Mg O V O O V Mg O O O O", "tags": "10101100000011110010110100110001001100111010000101011100101101001011011021122222121211221221222121211111111222211122211221121112221212122121121111111111111", "positions_angstrom": [[9.943, 7.621, 10.856], [6.463, 9.793, 5.377], [8.421, 5.992, 12.307], [7.145, 3.904, 5.758], [6.017, 4.857, 12.589], [9.331, 0.848, 9.146], [5.062, 9.721, 6.215], [4.737, 3.018, 6.301], [2.286, 0.317, 6.294], [1.471, 7.931, 7.564], [6.609, 5.971, 8.65], [3.157, 4.156, 8.031], [2.122, 5.995, 11.599], [9.703, 6.09, 11.344], [1.251, 8.164, 9.132], [3.863, 3.968, 13.603], [5.326, 6.929, 8.276], [5.747, 4.28, 6.492], [3.269, 6.596, 12.374], [3.699, 2.698, 7.491], [0.42, 8.834, 10.338], [4.85, 2.86, 11.261], [3.79, 0.089, 5.658], [5.137, 3.435, 12.779], [8.681, 3.822, 6.326], [6.807, 9.943, 8.644], [9.995, 10.098, 9.943], [4.259, 8.966, 11.354], [4.597, 8.189, 6.105], [6.177, 4.528, 8.043], [0.676, 4.201, 8.67], [3.856, 2.118, 10.24], [8.748, 3.639, 7.946], [8.982, 10.395, 5.438], [0.634, 5.709, 12.088], [6.804, 5.792, 10.216], [1.889, 9.407, 7.006], [8.011, 6.479, 7.929], [9.717, 2.26, 9.876], [7.701, 0.742, 9.1], [2.147, 4.255, 9.253], [4.516, 2.015, 8.71], [5.957, 2.273, 13.522], [9.978, 0.842, 7.654], [9.97, 1.032, 6.038], [5.452, 10.163, 7.754], [8.366, 7.775, 5.615], [2.482, 3.026, 10.225], [2.732, 6.909, 7.311], [1.572, 9.248, 11.395], [0.962, 0.732, 5.43], [1.695, 8.291, 14.901], [3.292, 0.695, 10.695], [1.407, 6.802, 15.469], [9.45, 2.54, 5.679], [2.49, 1.681, 7.168], [6.272, 7.469, 12.073], [7.912, 9.303, 5.956], [5.866, 8.921, 11.489], [6.496, 9.098, 9.98], [9.066, 6.73, 6.67], [6.854, 6.002, 11.82], [4.341, 6.862, 6.966], [4.889, 5.607, 6.061], [3.026, 9.955, 11.703], [9.337, 5.275, 5.988], [9.728, 3.742, 9.214], [6.463, 10.049, 12.482], [0.046, 7.358, 7.0], [2.352, 5.636, 10.074], [9.41, 4.937, 10.247], [7.828, 9.237, 7.59], [9.294, 9.266, 20.999], [4.068, 8.327, 16.696], [3.93, 9.514, 18.914], [-0.093, 0.516, 20.72], [6.626, 7.516, 22.09], [5.474, 2.266, 22.529], [4.035, 2.264, 21.01], [2.666, 9.258, 22.472], [9.268, 9.32, 18.885], [0.222, 5.767, 22.535], [9.103, 2.453, 18.881], [5.475, 5.77, 22.529], [9.404, 2.946, 16.442], [6.381, 9.04, 17.542], [6.627, 4.017, 22.095], [2.665, 5.761, 22.483], [1.353, 2.378, 18.66], [-0.092, 4.015, 20.723], [9.292, 2.267, 21.002], [2.118, 0.517, 18.538], [2.629, 0.515, 20.524], [5.155, 4.014, 20.714], [2.666, 2.257, 22.488], [4.599, 8.134, 14.251], [9.293, 5.767, 20.998], [2.994, 0.263, 16.73], [0.223, 2.264, 22.539], [7.579, 9.519, 15.29], [3.851, 3.441, 16.394], [2.48, 5.733, 14.995], [9.05, 7.781, 16.94], [-0.12, 3.905, 18.209], [7.541, 3.043, 17.771], [1.449, 9.057, 18.612], [5.984, 8.11, 15.651], [5.156, 7.513, 20.704], [4.037, 5.762, 21.009], [2.632, 7.502, 20.524], [7.914, 2.27, 22.467], [3.082, 7.67, 18.27], [5.219, -0.039, 15.43], [3.587, 5.739, 18.756], [1.375, 7.512, 22.109], [1.373, 4.011, 22.115], [7.882, 4.016, 20.51], [1.441, 7.045, 17.135], [-0.089, 7.722, 18.449], [7.882, 0.52, 20.51], [6.623, 0.517, 22.093], [1.504, 4.295, 17.128], [5.022, 0.094, 17.495], [7.914, 9.267, 22.46], [8.727, 6.114, 15.939], [8.486, 4.849, 17.481], [8.242, 9.865, 17.221], [2.63, 4.004, 20.531], [0.224, 9.264, 22.536], [4.039, 9.263, 21.001], [-0.266, 5.792, 18.963], [1.375, 0.512, 22.111], [5.765, 4.087, 18.077], [-0.09, 7.517, 20.715], [3.013, 3.754, 18.301], [5.475, 9.266, 22.523], [7.914, 5.77, 22.462], [8.676, 1.384, 14.251], [7.884, 7.514, 20.508], [6.923, 1.088, 17.429], [5.179, 5.945, 15.94], [5.153, 0.516, 20.708], [3.249, 9.506, 14.985], [6.786, 0.57, 14.113], [2.367, 3.752, 15.047], [6.728, 3.559, 15.816], [5.358, 4.328, 16.428], [9.964, 0.322, 16.455], [3.027, 10.415, 13.238], [9.951, 1.691, 15.384], [4.131, 6.096, 14.02], [-0.048, 6.192, 15.073], [7.283, 6.788, 14.922], [3.922, 1.86, 18.709], [0.937, 2.243, 14.833]]}, "run_times": ["melt and quench of 2 cells with the learned potential PET-MAD, 64 runs (155 atoms): 1,816 to 5,618 s each on 4 vCPUs (AMD EPYC, Intel Xeon).", "r²SCAN relaxation, 128 runs (155 atoms): 90 to 798 s each on 16 vCPUs (AMD EPYC, Intel Xeon).", "HSE06 single point, 4 runs (155 atoms): 434 to 780 s each on 16 vCPUs (AMD EPYC)."]}